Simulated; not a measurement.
{"formula": "NbS2Cl2", "space_group": "C2/m", "property": "relaxed structure and ground state", "method": {"name": "B3LYP", "program": "dft", "in_general": "The crystal is relaxed with density functional theory in a plane-wave PAW code, using B3LYP, a hybrid functional that was fitted to molecules, with a fifth of exact exchange, with spin. DFT starts from a learned potential's guess (PET-MAD or PET-OMat) where that lies near the starting structure, and from the starting structure too where the guess goes far. A few collinear magnetic orders are tried wherever a moment survives, and the relaxation keeps the starting symmetry unless such an order lowers it. All this is at 0 K, for perfectly ordered crystals, without zero-point energy, spin–orbit coupling, a Hubbard U or long-range dispersion forces. Here r²SCAN relaxes each crystal first and searches its magnetic orders. B3LYP then relaxes it again on a coarser k-mesh, and its energy is corrected to the usual mesh by the change that r²SCAN shows between the two. In HSE06, where we tested it, that leaves an error of about 2 meV per atom in an insulator, and up to 20 in a metal. Where both functionals give a crystal no moments and a gap of over 0.15 eV, and r²SCAN shows that the coarser mesh displaces its structure, that is corrected in the same way."}, "caution": "Some of these results are doubtful; see the notes after them.", "structure": {"cell": {"a": 6.441, "b": 11.29, "c": 10.992, "beta": 106.64}, "sites": [["Nb", "4g", 0, 0.1281, 0], ["S", "4i", 0.1178, 0, 0.194], ["S", "4i", 0.3239, 0, 0.0855], ["Cl", "8j", 0.2403, 0.2076, 0.8629]], "relaxed_in": "B3LYP", "starting_structure": "a measured one from the Crystallography Open Database", "before_relaxation": {"space_group": "C2/m", "cell": {"a": 6.278, "b": 11.091, "c": 6.693, "beta": 111.06}, "sites": [["Nb", "4g", 0, 0.1295, 0], ["S", "4i", 0.1468, 0, 0.3242], ["S", "4i", 0.3441, 0, 0.1477], ["Cl", "8j", 0.2214, 0.2077, 0.7653]]}}, "values": {"volume_Å3_per_atom": 38.29, "density_g_per_cm3": 1.98, "formation_energy_eV_per_atom": -1.165, "band_gap_eV": 3.08, "least_direct_gap_eV": 3.08, "magnetic_order": "none"}, "measured": ["The calculation began from the structure of COD 1522781 (Rijnsdorp et al., Journal of Solid State Chemistry 30, 365, 1979)."], "notes_on_the_results": {"notes": ["Relaxed NbS₂Cl₂: space group C2/m, 10 atoms in the primitive cell, 38.29 Å³ per atom, 1.98 g/cm³", "Neighbours: Nb has 4 S (2 at 2.49 and 2 at 2.51 Å), 4 Cl (2 at 2.61 and 2 at 2.66 Å) and 1 Nb at 2.89 Å. S1 has 1 S at 2.02 Å and 2 Nb at 2.51 Å. S2 has 1 S at 2.02 Å and 2 Nb at 2.49 Å. Cl has 2 Nb at 2.61 and 2.66 Å (107° apart).", "The strongest bonds, judged by their lengths, form layers, and the shortest contact between those is S–S at 7.11 Å.", "Formation energy: −1.165 eV per atom, from bcc Nb (space group Im-3m), orthorhombic S₈ (space group Fddd) and Cl₂ molecules.", "Magnetism: no moments.", "r²SCAN had relaxed the crystal to 23.06 Å³ per atom.", "Band gap (B3LYP): 3.08 eV, direct, at the zone-boundary point k = (0, 1, 0.5). On this structure r²SCAN's gap is 1.90 eV, and direct. Here k is in the reciprocal axes of the conventional cell."], "on_the_method": {"caveats": ["Its layers, chains or molecules are all but unbound in this functional, so its volume probably depends on where the relaxation stopped."]}}, "run_times": {"this_calculation": ["r²SCAN single point, 3 runs (10 atoms): from 8 s (12 k-points) to 20 s (96 k-points) on 4 vCPUs (AMD EPYC), summing to 39 s.", "r²SCAN relaxation (10 atoms, 45 k-points, 8 steps): 15 s on 4 vCPUs (AMD EPYC).", "r²SCAN relaxation (10 atoms, 180 k-points, 2 steps): 4 s on 16 vCPUs (AMD EPYC).", "B3LYP relaxation, 2 runs (10 atoms): 31 s (12 k-points, 2 steps) and 3.5 min (3×3×3 k-mesh, 19 steps) on 16 vCPUs (AMD EPYC).", "r²SCAN single point with band energies (10 atoms, 24 k-points, bands at 67 k-points): 5 s on 16 vCPUs (AMD EPYC).", "r²SCAN single point with band energies (10 atoms, 24 k-points, bands at 18 k-points): 19 s on 4 vCPUs (AMD EPYC).", "B3LYP single point with band energies (10 atoms, 24 k-points, bands at 3 k-points): 14 s on 16 vCPUs (AMD EPYC).", "Together these used 74 vCPU-minutes."]}}